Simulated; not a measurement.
{"formula": "TlC3H2Se", "space_group": "P-1", "property": "spin–orbit splittings at the band edges", "method": {"name": "r²SCAN with spin–orbit coupling", "program": "dft", "known_error": "In our tests on 11 semiconductors with no atom heavier than tellurium, r²SCAN's split-off energies were typically 5% under the measured ones (in Carrier and Wei, arXiv:cond-mat/0403409), while its gaps are usually too narrow, and its spin splittings have had only one test against measurement (Sakano et al., arXiv:1205.3005)."}, "notes": ["The bands, and so the gap, were made self-consistent with spin–orbit coupling, with no atom moved.", "The crystal has an inversion, which with time reversal keeps every level twofold, so no band's spins are split.", "Coordinates of k are in the reciprocal axes of the conventional cell.", "The remaining notes are on the crystal's structure and ground state.", "The gap in r²SCAN is typically 20 to 30% too narrow, by our tests.", "With spin–orbit coupling a gap in r²SCAN is usually too narrow, so it needn't be nearer the real one than the gap without."], "structure": {"cell": {"a": 6.749, "b": 7.004, "c": 9.885, "alpha": 71.04, "beta": 86.13, "gamma": 88.98}, "sites": [["Tl", "2i", 0.0511, 0.1006, 0.1414], ["Tl", "2i", 0.4837, 0.4019, 0.852], ["C", "2i", 0.0201, 0.519, 0.3531], ["C", "2i", 0.1164, 0.3635, 0.5962], ["C", "2i", 0.1361, 0.3817, 0.4516], ["C", "2i", 0.3615, 0.8668, 0.5905], ["C", "2i", 0.3793, 0.8878, 0.4453], ["C", "2i", 0.4819, 0.9782, 0.6476], ["H", "2i", 0.2088, 0.2561, 0.67], ["H", "2i", 0.2518, 0.7623, 0.6594], ["H", "2i", 0.2423, 0.287, 0.4163], ["H", "2i", 0.2845, 0.7975, 0.4054], ["Se", "2i", 0.0479, 0.5431, 0.1538], ["Se", "2i", 0.4515, 0.9539, 0.8468]], "relaxed_in": "r²SCAN", "starting_structure": "a measured one from the Crystallography Open Database"}, "values": {"r²SCAN_gap_without_the_coupling_eV": 1.75, "r²SCAN_gap_with_the_coupling_eV": 1.45, "valence_top_at": "zone-boundary point k = (0.5, −0.5, 0)", "conduction_bottom_at": "zone-boundary point k = (0.5, −0.5, 0)", "valence_spin_splitting_meV": 0, "valence_spin_splitting_coefficient_α_eV_Å": 0, "conduction_spin_splitting_meV": 0, "conduction_spin_splitting_coefficient_α_eV_Å": 0}, "ground_state": {"method": "r²SCAN", "program": "dft", "energy_above_hull_meV_per_atom": 188, "magnetic_order": "none"}, "notes_on_the_results": {"notes": ["Without the coupling, neither edge is a threefold level that lies clear of the other bands, so no split-off energy is given."]}, "run_times": {"this_property": ["r²SCAN+SOC single point with band energies (28 atoms, 24 k-points, with a search for the band edges over many further k-points): 27 s on 16 vCPUs (AMD EPYC)."]}}